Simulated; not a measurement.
{"formula": "Mn2P4O13", "space_group": "P2_1/c", "property": "effective masses", "method": {"name": "r²SCAN+U without spin–orbit coupling or phonons, as the bare bands' conductivity masses, averaged over each edge's carriers at 300 K", "program": "The DFT code and BoltzTraP2 26.3.1"}, "notes": ["A carrier's mass is the harmonic mean over directions.", "The distance to the next band is the least at one k-point, among the states within 0.1 eV of the edge.", "The moments are held in their order, which a real crystal may have lost at 300 K. Another order, even of nearly the same energy, can halve or double a heavy mass.", "Values are capped at 50 mₑ. A heavier mass is only rough, and the interpolation's noise can make it far too light.", "These masses can depend strongly on the U, and with the same U two codes differed by a quarter in one of our tests. Real carriers in such a crystal may hop as small polarons, which are left out.", "The remaining notes are on the crystal's structure and ground state.", "In our tests on oxides, the gap in r²SCAN with a U missed measured ones by 0.5 eV on average, and was about as often too wide as too narrow.", "r²SCAN+U can choose the wrong magnetic order, or give one to a crystal that really has none."], "caution": "Some of these results are doubtful; see the notes after them.", "values": {"electron_mass_mₑ": 34, "electron_masses_by_direction_mₑ": {"along b": 15, "along c": 48, "normal to the bc plane": "over 50"}, "electron_density_of_states_mass_mₑ": 12, "effective_density_of_conduction_states_at_300_K_per_cm3": 1e+21, "distance_to_the_next_conduction_band_of_its_spin_eV": 0.0, "hole_mass_mₑ": "over 50", "hole_masses_by_direction_mₑ": {"along b": 35, "at 2° from c": "over 50", "at 2° from the normal to the bc plane": "over 50"}, "hole_density_of_states_mass_mₑ": 15, "effective_density_of_valence_states_at_300_K_per_cm3": 1.5e+21, "distance_to_the_next_valence_band_of_its_spin_eV": 0.0}, "structure": {"cell": {"a": 8.396, "b": 8.876, "c": 13.263, "beta": 108.61}, "sites": [["Mn", "4e", 0.033, 0.0063, 0.2194], ["Mn", "4e", 0.4398, 0.5035, 0.7299], ["P", "4e", 0.1623, 0.7353, 0.9272], ["P", "4e", 0.2343, 0.699, 0.1586], ["P", "4e", 0.2685, 0.2234, 0.843], ["P", "4e", 0.479, 0.2516, 0.0682], ["O", "4e", 0.0486, 0.6298, 0.4055], ["O", "4e", 0.1258, 0.6109, 0.8481], ["O", "4e", 0.1121, 0.1493, 0.8541], ["O", "4e", 0.1274, 0.6226, 0.2128], ["O", "4e", 0.1555, 0.6618, 0.0337], ["O", "4e", 0.2259, 0.1392, 0.2681], ["O", "4e", 0.2399, 0.6266, 0.6657], ["O", "4e", 0.3502, 0.703, 0.4527], ["O", "4e", 0.3603, 0.1961, 0.4564], ["O", "4e", 0.3859, 0.1168, 0.8179], ["O", "4e", 0.4145, 0.644, 0.1907], ["O", "4e", 0.4003, 0.1164, 0.1008], ["O", "4e", 0.4845, 0.6126, 0.8624]], "relaxed_in": "r²SCAN+U (U = 1.7 eV on Mn)", "starting_structure": "a calculated one from the Materials Project"}, "ground_state": {"method": "r²SCAN+U", "program": "dft", "energy_above_hull_meV_per_atom": 10, "magnetic_order": "antiferromagnetic"}, "notes_on_the_results": {"notes": ["Electrons: 14.9 mₑ along b, 47.8 along c and 2300 normal to the bc plane, with a harmonic mean of 33.9. Their density-of-states mass, with all bands and valleys, is 11.7 mₑ. At the edge's own wavevector, the next band of its spin lies 0.03 eV higher. Among the states within 0.1 eV of the edge, that vertical distance falls to zero.", "Holes: 34.6 mₑ along b, 70 at 2° from c and 670 at 2° from the normal to the bc plane, with a harmonic mean of 67. Their density-of-states mass, with all bands and valleys, is 15.0 mₑ. At the edge's own wavevector, the next band of its spin lies 0.03 eV lower. Among the states within 0.1 eV of the edge, that vertical distance falls to zero.", "The gap of these bands, 1.76 eV, is well under HSE06's, 3.39, but HSE06 can overstate the gaps of such compounds, so either may be the nearer.", "The magnetic cell is twice as large as the crystal's primitive cell. That folds the bands, so the next band can be the same one, brought from another wavevector.", "The remaining notes are on the crystal's structure and ground state.", "Learned potentials relaxed some other structures of this formula and put them higher, and DFT didn't calculate them, so one may still be lower."], "on_the_method": {"known_error": "We have no test on magnets or on bands as narrow as its electrons' and holes', whose masses depend strongly on the functional and the U, and whose real carriers often hop as small polarons."}}, "run_times": {"this_property": ["r²SCAN+U single point with band energies, 11 runs (152 atoms, 30 k-points, spin-polarised): from 3.4 min (bands at 1 k-point) to 35 min (bands at 80 k-points) on 16 vCPUs, summing to 3.4 h.", "BoltzTraP2, band interpolation and Boltzmann transport (152 atoms, 32 bands, 45 irreducible k-points): 3 s on 4 vCPUs (AMD EPYC).", "Together these used 55 vCPU-hours."]}}